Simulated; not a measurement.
{"formula": "SiS2", "space_group": "P2_1/c", "property": "effective masses", "method": {"name": "r²SCAN+rVV10 without spin–orbit coupling or phonons, as the bare bands' conductivity masses, averaged over each edge's carriers at 300 K", "program": "The DFT code and BoltzTraP2 26.3.1", "known_error": "In our tests against HSE06 with spin–orbit coupling, r²SCAN's mean masses were 8% off for the electrons of 12 semiconductors and 13% off for the holes of nine, which were mostly too light."}, "notes": ["The layers lie in the bc plane.", "A carrier's mass is the harmonic mean over directions.", "The distance to the next band is the least at one k-point, among the states within 0.1 eV of the edge.", "Coordinates of k are in the reciprocal axes of the conventional cell.", "The remaining notes are on the crystal's structure and ground state.", "The gap in r²SCAN+rVV10 is typically 20 to 30% too narrow, by our tests."], "structure": {"cell": {"a": 6.191, "b": 7.816, "c": 5.843, "beta": 103.74}, "sites": [["Si", "4e", 0.1223, 0.1352, 0.117], ["S", "4e", 0.2287, 0.6064, 0.5114], ["S", "4e", 0.252, 0.1412, 0.4902]], "relaxed_in": "r²SCAN+rVV10", "starting_structure": "a calculated one from the Materials Project"}, "values": {"electron_mass_mₑ": 0.59, "electron_masses_by_direction_mₑ": {"at 32° from the normal to the ab plane": 0.39, "along b": 0.74, "at 32° from a": 0.88}, "electron_mass_within_layers_mₑ": 0.63, "electron_density_of_states_mass_mₑ": 0.61, "effective_density_of_conduction_states_at_300_K_per_cm3": 1.2e+19, "conduction_bottom_at": "Γ", "distance_to_the_next_conduction_band_eV": 0.81, "hole_mass_mₑ": 2.1, "hole_masses_by_direction_mₑ": {"along b": 1.4, "at 4° from c": 2.0, "at 4° from the normal to the bc plane": 4.9}, "hole_mass_within_layers_mₑ": 1.6, "hole_density_of_states_mass_mₑ": 5.4, "effective_density_of_valence_states_at_300_K_per_cm3": 3.1e+20, "valence_top_at": "near k = (0.39, 0.39, 0.38)", "distance_to_the_next_valence_band_eV": 0.0}, "ground_state": {"method": "r²SCAN+rVV10", "program": "dft", "energy_above_hull_meV_per_atom": 0, "magnetic_order": "none"}, "run_times": {"this_property": ["r²SCAN+rVV10 single point with band energies, 6 runs (12 atoms, 36 k-points): from 7 s (bands at 72 k-points) to 20 s (bands at 51 k-points) on 16 vCPUs (AMD EPYC), summing to 79 s.", "r²SCAN+rVV10 single point with band energies (12 atoms, 36 k-points, bands at 1 k-point): 14 s on 4 vCPUs (Intel Xeon).", "BoltzTraP2, band interpolation and Boltzmann transport (12 atoms, 9 bands, 623 irreducible k-points): 36 s on 4 vCPUs (AMD EPYC).", "Together these used 24 vCPU-minutes."]}}